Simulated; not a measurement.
{"formula": "Pt2SnS6", "space_group": "C2/m", "property": "point defect", "of": {"defect": "Al on Sn's site"}, "method": {"name": "r²SCAN+rVV10 supercell at one k-point, searched from several starting structures in PBEsol, corrected for its size, and set against HSE06's band edges", "program": "VASP 6.6.1, with our DFT code for the band edges and the permittivity, and pydefect 0.10.1 for the correction", "known_error": "Twenty-four acceptors' levels were 0.26 eV from measured ones on average, and mostly too deep, and localised holes were up to 0.8 eV too deep; formation energies were 0.5 eV off for Schottky and Frenkel pairs, nearly all in halides, and a like calculation of neutral oxygen vacancies was 0.8 eV off."}, "notes": ["Charges from +1 to −1 were calculated, in a supercell of 54 atoms whose images lie 10.7 Å apart. There, at one mean-value k-point, away from Γ, VASP relaxed eight defect structures with PBEsol, and then, with r²SCAN+rVV10, the best at each charge that the defect held. A relaxation stops, often at its first step in the second functional, once it is predicted to gain under 4 meV more in the first or 8 meV in the second, and that gain is counted. One that runs out of steps may have up to 50 meV left. The size correction (after Kumagai and Oba) uses a static permittivity of 6.4 to 16.0 by axis.", "Only the nearest neighbours are listed, so longer bonds may be left out.", "The remaining notes are on the crystal's structure and ground state.", "The gap in r²SCAN+rVV10 is typically 20 to 30% too narrow, by our tests."], "caution": "Some of these results are doubtful; see the notes after them.", "values": {"host_band_gap_eV": 1.93, "stable_charges": [0, -1], "further_charges_may_be_stable": true, "transition_levels": [{"charges": "0/-1", "above_valence_band_eV": 0.21, "below_conduction_band_eV": 1.72}], "formation_energy_with_fermi_level_at_valence_band_top_eV": {"0": 1.06, "-1": 1.27}, "formation_energy_with_fermi_level_in_mid_gap_eV": 0.3, "growth_for_these_energies": {"favours_the_defect": "most", "chemical_potentials_from_elements_at_0_K_eV": {"Al": -3.15, "Sn": -1.72}, "in_equilibrium_with": ["elemental S", "solid PtS₂ from the Materials Project", "solid Al₂S₃ from the Materials Project"]}, "unpaired_electrons": {"0": 1, "-1": 0}}, "structure": {"cell": {"a": 11.417, "b": 3.579, "c": 9.937, "beta": 113.78}, "sites": [["Pt", "4i", 0.3312, 0, 0.6641], ["Sn", "2a", 0, 0, 0], ["S", "4i", 0.0165, 0, 0.2647], ["S", "4i", 0.3206, 0, 0.42], ["S", "4i", 0.3257, 0, 0.9016]], "relaxed_in": "r²SCAN+rVV10", "starting_structure": "a calculated one from the Alexandria database"}, "ground_state": {"method": "r²SCAN+rVV10", "program": "our DFT code", "energy_above_hull_meV_per_atom": 0, "magnetic_order": "none"}, "notes_on_the_results": {"notes": ["Aligned by the mean electrostatic potential, HSE06's valence-band top lies 0.27 eV below r²SCAN+rVV10's, and its conduction-band bottom 0.26 eV above r²SCAN+rVV10's, whose gap is 1.40 eV with the supercell's settings. These values leave out spin–orbit coupling, which widens the ground state's gap by 0.02 eV. Unless it is said below, a deep level stays put while those edges move, so its depth changes by that edge's shift.", "At the level (0/−1) the hole is localised on a single S (one with 1 Al and 2 Pt neighbours), though it is at the point of spreading. Its energy is taken from the orbital that it empties, in the distorted cell with that orbital filled, since r²SCAN would spread it out, and moves with the valence-band top from r²SCAN to HSE06. In our tests holes that spread this far over their neighbours came out 0.2 to 0.3 eV too deep in a cell of the usual size. So this acceptor may really be shallow. It isn't known whether the defect can turn positive, since no starting structure put a second hole into the first one's distortion.", "At a charge of −1, it has 6 S at 2.43 Å, where Sn had 6 S at 2.56 Å. At a charge of 0 the defect has the localised hole. 32% of its orbital is on one S, with 17% in all on two more S and 6% on one Pt nearby. The first S's 2 bonds to Pt, of 2.40 Å, shorten by 0.05 Å, and its bond to Al, of 2.43 Å, lengthens by 0.03 Å. The S moves 0.19 Å relative to those neighbours.", "The following capture's numbers are only for information, and aren't settled, since the carrier is loosely trapped, and in GaN such a one's emission came out 0.8 eV too low. At a charge of 0 the defect can capture an electron from the conduction-band bottom, which frees 1.72 eV. The atoms then move, by 2.3 amu^½ Å in mass-weighted distance, and give 0.39 eV to phonons, so the emission peaks at 1.33 eV. Of that relaxation, 0.05 eV is the correction for the cell's size, mostly for the ions' polarisation beyond it. The motion and its forces are only those within the cell. By the forces that set off that motion, the phonons' mean energy is 32 meV, and so the Huang–Rhys factor is 12. That makes the band 0.26 eV wide at half its height in the cold, and 0.36 eV at 300 K. The two states' parabolas cross 1.1 eV up, which is the classical barrier to capture without light. Any error in HSE06's gap passes into these energies.", "With the Fermi level less than 0.66 eV below the conduction-band bottom its energy is below zero, so it would form until it had pushed the Fermi level back."]}, "run_times": {"this_property": ["Our DFT code, r²SCAN single point, 2 runs (9 atoms): 9 s (54 k-points) and 17 s (240 k-points) on 4 vCPUs (AMD EPYC).", "Our DFT code, r²SCAN single point with band energies, 4 runs (9 atoms, 54 k-points): from 10 s (bands at 15 k-points) to 17 s (bands at 103 k-points) on 4 vCPUs (AMD EPYC), summing to 50 s.", "Our DFT code, HSE06 single point with band energies (9 atoms, 120 k-points, bands at 8 k-points): 2.9 min on 16 vCPUs (Intel Xeon).", "Our DFT code, r²SCAN single point with band energies (9 atoms, 135 k-points, bands at 4 k-points): 14 s on 4 vCPUs (Intel Xeon).", "Our DFT code, r²SCAN DFPT Γ-point phonons, permittivity and Born charges with their ground state (9 atoms, 120 k-points, further k-points of its own for the field's response): 1.8 min on 16 vCPUs (Intel Xeon).", "pydefect, finite-size charge corrections, 11 runs: 2 to 3 s each on 4 vCPUs (Intel Xeon), summing to 23 s.", "Its runs, timed or not, include those on the perfect crystal, and any on an element, but not those behind its hull of competing phases."]}}